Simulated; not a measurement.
{"material": "amorphous Al₇₈P₁₂Si₁₀ oxide", "nominal_atomic_percent": {"Al": 29.21, "O": 62.55, "P": 4.49, "Si": 3.75}, "how_its_cells_were_made": "The learned potential PET-MAD-S 1.6 cooled 6 melts of about 101 atoms (starting temperature 3100 to 3700 K) at 68 to 80 K/ps, with its pressure corrected to DFT's, to 45% of their starting temperature, and then to 300 K in a few ps. VASP, in r²SCAN+rVV10 without spin, then relaxed each glass's atoms and volume at 0 K. Springs kept the hot anions from pairing. So fast a quench leaves more disorder than a real glass has, and the composition may really crystallise or unmix.", "cell": "Number 4 of 6. One cell's values scatter about the glass's.", "atoms_in_the_cell": {"Al": 30, "O": 63, "P": 4, "Si": 4}, "structure": {"method": "A learned potential's quench, last relaxed in r²SCAN+rVV10 by our DFT code.", "cubic_cell_side_angstrom": 10.672, "positions_angstrom": {"Al": [[3.65, 6.17, 7.18], [1.11, 3.11, 8.4], [3.8, 2.9, 4.61], [4.19, 0.68, 1.93], [8.88, 2.16, 3.0], [1.48, 9.66, 2.11], [5.03, 1.31, 7.09], [9.72, 7.1, 5.17], [6.81, 8.07, 5.08], [0.35, 1.8, 0.86], [9.68, 10.17, 1.03], [0.93, 1.72, 6.15], [6.42, 3.11, 4.72], [3.83, 9.78, 10.64], [6.74, 0.14, 0.07], [4.35, 5.63, 4.42], [0.4, 6.07, 7.86], [1.33, 4.84, 5.64], [3.08, 6.9, 1.42], [5.92, 9.59, 7.98], [2.75, 7.89, 9.2], [2.68, 0.22, 8.04], [8.69, 5.31, 1.38], [4.0, 8.71, 6.1], [7.34, 1.8, 8.73], [8.86, 9.63, 8.87], [10.26, 7.38, 10.02], [10.56, 7.44, 2.34], [4.63, 2.27, 9.92], [7.94, 7.08, 7.72]], "O": [[9.41, 3.99, 2.48], [6.57, 0.61, 7.6], [6.32, 1.8, 10.21], [3.72, 5.85, 9.06], [2.62, 9.73, 9.36], [0.78, 4.78, 3.84], [6.1, 3.2, 8.04], [2.61, 5.41, 0.58], [5.14, 4.04, 3.94], [7.2, 9.31, 3.9], [10.64, 8.61, 5.37], [5.81, 8.61, 6.39], [2.4, 3.72, 9.38], [4.99, 5.04, 6.73], [10.38, 2.47, 4.0], [1.35, 1.41, 7.89], [7.08, 5.73, 1.85], [4.34, 6.27, 2.55], [6.11, 6.69, 4.18], [7.4, 2.15, 3.74], [3.6, 7.93, 0.09], [7.04, 5.6, 8.0], [2.54, 1.57, 5.4], [8.19, 0.37, 9.61], [1.71, 9.77, 6.75], [2.96, 4.43, 4.92], [0.02, 2.57, 10.0], [7.45, 8.64, 8.41], [3.85, 1.12, 0.31], [10.57, 5.94, 6.12], [5.13, 2.17, 5.59], [1.14, 7.16, 9.2], [3.64, 7.88, 7.7], [3.79, 9.79, 4.69], [3.72, 1.5, 3.37], [10.36, 9.16, 2.28], [7.88, 9.83, 1.22], [10.63, 4.54, 8.68], [3.27, 9.86, 1.72], [10.5, 0.43, 5.75], [8.68, 2.83, 8.4], [9.48, 6.85, 8.53], [6.02, 8.14, 1.9], [0.82, 3.38, 6.53], [1.53, 10.61, 3.58], [0.81, 0.14, 0.81], [3.92, 1.69, 8.4], [2.0, 5.6, 7.15], [9.54, 6.73, 3.51], [1.02, 3.07, 1.95], [8.67, 4.36, 10.61], [5.85, 0.1, 1.85], [9.77, 9.03, 10.25], [4.24, 10.31, 7.19], [5.49, 9.84, 9.82], [9.99, 9.55, 7.58], [9.42, 1.3, 1.58], [4.52, 3.93, 10.5], [7.17, 4.11, 5.97], [1.66, 7.7, 2.12], [8.17, 7.38, 5.98], [3.75, 6.95, 5.45], [9.92, 6.57, 0.9]], "P": [[0.21, 9.74, 6.35], [3.31, 4.75, 10.05], [0.18, 3.64, 3.09], [6.34, 4.48, 7.21]], "Si": [[5.98, 6.64, 2.53], [6.77, 9.49, 2.38], [2.86, 0.34, 4.31], [9.51, 3.64, 9.48]]}}, "density": {"method": "The volume that VASP's r²SCAN+rVV10 gave after the learned potential's quench.", "known_error": "It was 4% from the measured density (root mean square) in 45 oxide glasses and dense films.", "g_per_cm3": 2.81}, "thermal_conductivity": {"method": "Calculated by the harmonic theory of Allen and Feldman, in r²SCAN+rVV10 without spin, by our plane-wave PAW DFT code. That relaxed the cell's atoms again at its volume, to 0.003 eV/Å, and found its force constants by perturbation theory, at 500 eV and Γ. They were interpolated to 4×4×4 wavevectors, with the long-ranged forces of the Born charges. A mode's diffusivity sums its couplings to the others by the heat flux, and we gave that sum's delta function a Gaussian's standard deviation of 1.5 meV, which is four spacings of the lower half of the modes. The modes have Bose–Einstein statistics, and the structure is frozen at every temperature. Anharmonicity, the long free paths of sound waves, any electrons' heat and a film's interfaces are left out.", "known_error": "It usually reads low, and it failed its check on films. For about 55 bulk oxide glasses at room temperature, it gave a median 0.8 of the measured value, and 0.65 to 1.1 for eight in ten. About a quarter of those were measured as diffusivities, which we multiplied by our own heat capacities. For 19 oxide and nitride films the median was 0.8 too, but that range was 0.5 to 1.6, and it predicted the changes between one laboratory's films no better than assuming none. In–Zn and In–Ga–Zn oxides read 0.45 to 0.75, and no oxide of Hf or Zr could be checked. Other temperatures are nearly unchecked, and the cold values can be much lower still, as Si₃N₄'s was at 100 K.", "at_300_k_w_per_m_k": 1.11, "along_x_y_and_z_at_300_k_w_per_m_k": [1.05, 1.19, 1.11], "by_temperature_w_per_m_k": {"100 K": 0.457, "150 K": 0.697, "200 K": 0.88, "250 K": 1.01, "300 K": 1.11, "400 K": 1.25, "500 K": 1.32, "600 K": 1.37}}, "dielectric_response": {"method": "Perturbation theory in r²SCAN+rVV10 by our DFT code, on a shifted 2×2×2 mesh, with the ions' part from the harmonic modes at Γ. One soft mode can dominate that part in a cell.", "known_error": "These weren't themselves checked against measurements. In 356 oxide cells both constants were a median 2% above those of a method in VASP, whose static constant erred by about 25% against measured oxides. That one was 1.6 to 1.8 times too high for five of nine films with much La or Zr, and only 0.4 to 0.6 of the four highest measured constants, those of Nb₂O₅, SrTa₂O₆, LaLuO₃ and a bismuth borate.", "electronic_dielectric_constant": 2.53, "static_dielectric_constant": 6.31, "mean_born_charges_e": {"Al": 2.73, "O": -1.71, "P": 3.43, "Si": 3.03}}, "run_times": ["r²SCAN+rVV10 relaxation, perturbation theory with a field and Allen–Feldman sums in our DFT code (101 atoms): 390 s on 16 vCPUs (AMD EPYC)."]}